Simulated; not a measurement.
{"formula": "C12H9BrO", "space_group": "Cc", "property": "Bader charges", "method": {"name": "r²SCAN+rVV10, with Bader's analysis of the density", "program": "our DFT code", "known_error": "In our tests on over 100 crystals, our DFT code's and VASP's mean charges of an element differed by 0.01 e in the median, and by about 0.3 e at most, in perchlorates, where our DFT code's match a calculation with all the electrons."}, "notes": ["Sites are numbered by element in the order of the structure's list, and are given only where an element's atoms differ by 0.05 e or more.", "A Bader charge is not an oxidation state: in a salt it's usually smaller, and in an alloy it also counts how the atoms share the space.", "Our own script averages the atoms' charges, and gives any maximum of the density on a bond between two like atoms of a non-metal or metalloid to those atoms.", "The remaining notes are on the crystal's structure and ground state.", "In a crystal of molecules, the gap in r²SCAN+rVV10 was typically 35 to 45% narrower than by G₀W₀ in our tests."], "structure": {"cell": {"a": 23.532, "b": 7.329, "c": 5.692, "beta": 98.56}, "sites": [["C", "4a", 0, 0.1581, 0], ["C", "4a", 0.0164, 0.2429, 0.2182], ["C", "4a", 0.119, 0.2394, 0.2291], ["C", "4a", 0.12, 0.3249, 0.0113], ["C", "4a", 0.1692, 0.1683, 0.3569], ["C", "4a", 0.172, 0.3406, 0.9237], ["C", "4a", 0.2211, 0.1853, 0.2704], ["C", "4a", 0.2218, 0.2718, 0.0538], ["C", "4a", 0.402, 0.25, 0.5136], ["C", "4a", 0.4193, 0.1648, 0.7308], ["C", "4a", 0.4425, 0.3372, 0.3982], ["C", "4a", 0.4766, 0.1679, 0.8344], ["H", "4a", 0.0315, 0.0874, 0.913], ["H", "4a", 0.0814, 0.3822, 0.9115], ["H", "4a", 0.1673, 0.1017, 0.5254], ["H", "4a", 0.1734, 0.4081, 0.7558], ["H", "4a", 0.26, 0.1304, 0.371], ["H", "4a", 0.3572, 0.249, 0.4335], ["H", "4a", 0.3884, 0.0943, 0.8211], ["H", "4a", 0.4294, 0.4043, 0.229], ["H", "4a", 0.4903, 0.1042, 1.0053], ["O", "4a", 0.0715, 0.2302, 0.3418], ["Br", "4a", 0.2922, 0.2967, 0.9303]], "relaxed_in": "r²SCAN+rVV10", "starting_structure": "a measured one from the Crystallography Open Database"}, "values": {"mean_charges_e": {"C": 0.05, "H": 0.07, "O": -1.2, "Br": -0.1}, "charges_of_unlike_sites_e": {"C1": -0.03, "C2": 0.43, "C3": 0.47, "C4": -0.02, "C5": -0.01, "C6": 0.01, "C7": 0.01, "C8": -0.12, "C9": -0.04, "C10": -0.04, "C11": -0.03, "C12": -0.02}, "mean_basin_volumes_Å3": {"C": 10.8, "H": 6.5, "O": 14.9, "Br": 38.6}}, "ground_state": {"method": "r²SCAN+rVV10", "program": "our DFT code", "energy_above_hull_meV_per_atom": 220, "magnetic_order": "none"}, "notes_on_the_results": {"notes": ["The remaining notes are on the crystal's structure and ground state.", "Its volume ends 5% smaller than in the measured structure from which it began. The calculation leaves out thermal and zero-point expansion."]}, "run_times": {"this_property": ["Our DFT code, r²SCAN+rVV10 single point with Bader charges (46 atoms, 96 k-points): 31 s on 16 vCPUs (AMD EPYC)."]}}